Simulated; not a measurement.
{"formula": "CaCu6O8", "space_group": "Fm-3m", "property": "magnetocrystalline anisotropy and orbital moments", "method": {"name": "r²SCAN with spin–orbit coupling, by second variation with a local stand-in for r²SCAN's exchange–correlation kernel in the spins' response", "program": "dft", "known_error": "On 20 ferromagnetic metals in our tests, given their measured structures and orders, it had the measured easy direction for 15 and the anisotropy constant within a factor of two for 10, but another order can reverse its sign."}, "notes": ["These values belong to the calculated collinear order, which may well not be the real one, and another order would have others.", "The finest k-mesh has 1,536 points, with 112 empty bands and a smearing of 0.1 eV.", "The remaining notes are on the crystal's structure and ground state.", "Without a U, r²SCAN can turn an insulating oxide or halide with moments into a metal.", "r²SCAN can give a metal moments that are too large, or that the real one lacks, and can choose the wrong order."], "caution": "The crystal's structure or ground state is in some doubt; see the notes after the results.", "structure": {"cell": {"a": 9.156}, "sites": [["Ca", "4a", 0, 0, 0], ["Cu", "24d", 0, 0.25, 0.25], ["O", "32f", 0.1458, 0.1458, 0.1458]], "relaxed_in": "r²SCAN", "starting_structure": "a calculated one from the Materials Project"}, "values": {"anisotropy_constant_MJ_per_m3": null}, "ground_state": {"method": "r²SCAN", "program": "dft", "energy_above_hull_meV_per_atom": 78, "magnetic_order": "ferrimagnetic", "kind_of_order_is_decided_in_this_method": false}, "notes_on_the_results": {"notes": ["None of the figures below is given as a value, since it is an oxide or a halide that comes out as a metal, which is often false and then spoils the anisotropy.", "Spin–orbit coupling is added to the collinear state by second variation. In r²SCAN the spin moments within atomic spheres are Cu 0.35 and −0.45; O 0.12 and 0.02 μB. The net spin moment gives μ₀M = 0.12 T.", "The easiest direction comes out as c. Spins along [1 −1 0] cost 0.086 meV per magnetic atom more, and along [110], the hardest, 0.105. The barrier between the first two is K = 0.43 MJ/m³, to within about 0.10 from the k-points and their smearing. The order has less symmetry than the crystal, and these directions are for one of its domains.", "Orbital moments within atomic spheres, in second variation, with the spins along c and then along [1 −1 0], and positive where parallel to the atom's spin: Cu 0.022 and 0.021 μB.", "In the calculated order, spins are opposed in 1/3 of the Cu–Cu pairs at 3.24 Å and in 1/3 at 4.58 Å. The real crystal's pattern can be another.", "The remaining notes are on the crystal's structure and ground state.", "The magnetic order is undecided, since the lowest states are too close to rank with confidence.", "In its magnetic order, a distortion strains the crystal by up to 0.5% and shifts atoms by up to 0.03 Å, which is averaged out in the structure that is given."]}, "run_times": {"this_property": ["r²SCAN single point with force-theorem magnetic anisotropy, 2 runs (15 atoms, 192 k-points, spin-polarised): 47 s and 2.0 min (1,536-point k-mesh for the non-self-consistent bands) on 16 vCPUs (AMD EPYC).", "pymatgen, Ewald sums of magnetic dipoles: 1 s on 4 vCPUs (AMD EPYC).", "Together these used 44 vCPU-minutes."]}}